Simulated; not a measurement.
{"formula": "Ti3CuGa2", "space_group": "P4/mmm", "property": "magnetic moments under pressure", "method": {"name": "r²SCAN, from cells of slightly less and more volume with the shape and atoms relaxed, at 0 K", "program": "dft", "known_error": "In our tests of r²SCAN on three strongly magnetic metals, the net moment's fall with pressure was within 12% of the measured one in two of them, but three times too small in YFe₂, and in 29 crystals whose d ln m/d ln V was 1 or more, another meta-GGA found no magnetic order in half, and typically differed by a factor of two in the rest."}, "notes": ["The remaining notes are on the crystal's structure and ground state.", "r²SCAN can give a metal moments that are too large, or that the real one lacks, and can choose the wrong order."], "caution": "The crystal's structure or ground state is in some doubt; see the notes after the results.", "structure": {"cell": {"a": 2.787, "c": 11.629}, "sites": [["Ti", "1a", 0, 0, 0], ["Ti", "2g", 0, 0, 0.342], ["Cu", "1d", 0.5, 0.5, 0.5], ["Ga", "2h", 0.5, 0.5, 0.1703]], "relaxed_in": "r²SCAN", "starting_structure": "a calculated one from the Alexandria database"}, "values": {"log_moment_slope_with_log_volume": 1.24, "hydrostatic_bulk_modulus_GPa": 128}, "ground_state": {"method": "r²SCAN", "program": "dft", "energy_above_hull_meV_per_atom": 48, "magnetic_order": "antiferromagnetic", "kind_of_order_is_decided_in_this_method": false}, "notes_on_the_results": {"notes": ["With 2% less and more volume (steps of 0.02 in ln V), and the shape and atoms relaxed, in the same magnetic order, the pressure changes by +2.67 and −2.45 GPa, which is a bulk modulus of 128 GPa. Each 1% of volume changes a by 0.35% and c by 0.30%.", "The integral of the spin density's size, which is 0.30 μB per atom, changes by −2.45% when squeezed and by +2.52% when stretched, so d ln m/d ln V is 1.24.", "The remaining notes are on the crystal's structure and ground state.", "Another structure of this formula, one from Alexandria in space group Cmmm, lies 25 meV per atom below the crystal.", "The magnetic order is undecided, since the lowest states are too close to rank with confidence.", "In its magnetic order, a distortion strains the crystal by up to 0.5% and shifts atoms by up to 0.02 Å, which is averaged out in the structure that is given."]}, "run_times": {"this_property": ["r²SCAN relaxation in a fixed cell, 8 runs (24 atoms, 234 k-points, spin-polarised): from 2.0 min (1 step) to 4.8 min (4 steps) on 16 vCPUs (Intel Xeon), summing to 26 min."]}}